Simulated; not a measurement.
{"step": "HiPr-amd* → iPr-amd* + H*", "abbreviations": {"HiPr-amd": "N,N'-diisopropylacetamidine, C8H18N2", "iPr-amd": "N,N'-diisopropylacetamidinate, C8H17N2"}, "face": "θ-CuAl₂(001)", "about": "Part of a network of reactions for the thermal atomic layer deposition of CuAl2 on itself. The slab was cut from the crystal at rev-vdW-DF2's lattice (a = 6.044, c = 4.870 Å), and is 7.1 Å thick, with its lowest 55% of atoms held and Al outermost. In rev-vdW-DF2 it had the lowest surface energy of 29 endings of 9 low-index faces that aren't polar, each in its smallest cell, at chemical potentials midway between those of the film's equilibria with its two neighbouring solids. In rev-vdW-DF2's tests of this slab with Cl, CO and an adatom, a finer k-mesh than the energies' moved an energy of adsorption by up to 0.07 eV (5.8%), a wider cell (where the site was the same) by 0.02 eV (1.8%), and more held layers by 0.10 eV (8.0%), where the percentages are of those energies' mean size. The film is taken to be this form of the crystal, though it may grow in another, or be amorphous.", "method": "Plane-wave PAW DFT in our DFT code. rev-vdW-DF2 made the structures and vibrations, from starts that learned potentials proposed, and r²SCAN+rVV10, optB88-vdW and RPBE are single points on those structures. optB88-vdW is close kin to rev-vdW-DF2, so their agreement shows little, and RPBE has no dispersion, so it binds large fragments too weakly. A star marks what is adsorbed. Each fragment is alone in its cell on a clean face, where a film that grows is crowded and rough. Energies are electronic, with no zero-point energy unless they say so. The slab is Al80Cu30, with its lowest 60 atoms held, in a cell of 1.83 nm² by 25 Å, with a dipole correction. Its k-mesh is 2×2 shifted for structures and 3×3 for energies, which are extrapolated from a Gaussian smearing of 0.2 eV. Each energy had a search for lower electronic states. rev-vdW-DF2's also tested for a magnet, and the other methods have spin only where it found one. Wavenumbers are with the slab held still, so by the reduced mass the stretch of a bond to one of its atoms is too low, by up to about half where that atom is much the lighter. Reactants and products are each at their lowest found, and apart, from runs that aren't among those timed here. Free molecules and solids were relaxed in rev-vdW-DF2 too, in cells and meshes of their own, and each method has one cutoff for them and the slab. Atoms count as bonded within 1.22 times the sum of their covalent radii plus 0.1 Å, and hollows of different stacking aren't told apart.", "search": "The learned potential PET-MAD began 18 scans and 40 guesses with the bonds half made, and refined the lowest, which it also tried at 24 other places. Another learned potential climbed from 32 copies of the lowest tops. DFT tried 3 of the lowest paths, and a lower one may exist. Moves between sites and conformers are taken to be faster than the step. One calculator jumped between all these structures, which is the likely cause of any warning on its trajectory's energy.", "known_errors": ["Against 15 barriers of small molecules on Ru, Rh, Ir and NiAl, derived from measurements (three are those of functionals that match molecular beams, one of them RPBE), the mean absolute error was 0.41 eV (46% of the mean size) in rev-vdW-DF2, 0.50 (55%) in r²SCAN+rVV10, 0.35 (39%) in optB88-vdW and 0.16 (18%) in RPBE. On average rev-vdW-DF2 put the 7 from the gas 0.56 eV (77%) too low, the 5 splittings on the surface 0.29 eV (31%) too low and the 3 recombinations 0.28 eV (22%) too high. In rev-vdW-DF2, 29 differences between them of over 0.2 eV (0.87 on average) were 58% off, and 86% had the right sign. So rev-vdW-DF2 missed our pass mark (0.2 eV and 25%, with differences under 50% off and 85% right in sign). RPBE met it. Trends between faces are barely tested. No measured case had a halogen, a precursor or a large ligand, or was on Mo or a silicide.", "A random 162 steps were searched again on PET-MAD alone, about three times as hard and from another seed. In rev-vdW-DF2 its top was over 0.1 eV lower (about 14% of a typical barrier) in 24, and that much higher in 11. Only 10 of the lower ones were converged saddles that lead to the products, and those were at most 0.5 eV lower.", "As a test of the program alone, VASP made r²SCAN+rVV10 single points on the same structures for 1099 steps of smaller fragments without spin. Its barriers differed from our DFT code's by a mean 0.004 eV (0.6% of their mean size), and by at most 0.03."], "outcome": "The top is a saddle that was converged on DFT's forces, with a negative curvature along its mode. DFT relaxations from its two sides gave the structures before and after it. Those could stop at 0.05 eV/Å, so either may be a shelf and no true minimum.", "top_above_the_reactants_eV": {"rev-vdW-DF2": 1.14, "r²SCAN+rVV10": 1.23, "optB88-vdW": 1.14, "RPBE": 1.23, "range": "0.09 eV, 8% of their mean size (0.09 eV without RPBE)"}, "top_above_the_free_molecule_eV": {"rev-vdW-DF2": -0.71, "r²SCAN+rVV10": -0.77, "optB88-vdW": -0.87, "RPBE": 1.22, "range": "2.09 eV, 234% of their mean size (0.16 eV without RPBE)", "signs": "differ, but only by RPBE's"}, "reaction_energy_eV": {"rev-vdW-DF2": -0.16, "r²SCAN+rVV10": -0.01, "optB88-vdW": -0.24, "RPBE": -0.58, "range": "0.57 eV, 230% of their mean size (0.23 eV without RPBE)", "signs": "too near zero to tell"}, "rates": {"about": "By transition-state theory, at kT/h over the highest in free energy of the top and the two sides, with no tunnelling, diffusion or count of equivalent paths. Where two fragments meet, a constant is per site, and is to be multiplied by both coverages. The adsorbate's atoms vibrate harmonically on a rigid slab, with imaginary modes and those under 50 cm⁻¹ raised to that, which understates the entropy of what is loosely bound.", "°C": [200, 300, 400], "forward": {"rev-vdW-DF2_zero_point_change_to_the_top_eV": -0.25, "rev-vdW-DF2_prefactor_over_the_top_at_300_°C_per_s": "2.7e+13", "log10_rate_constant_per_s": {"rev-vdW-DF2": [3.8, 5.6, 6.8], "r²SCAN+rVV10": [2.8, 4.8, 6.1], "optB88-vdW": [3.8, 5.6, 6.8], "RPBE": [2.9, 4.8, 6.2], "range": [1.0, 0.8, 0.7], "range_without_RPBE": [1.0, 0.8, 0.7]}}, "backward": {"rev-vdW-DF2_zero_point_change_to_the_top_eV": -0.11, "rev-vdW-DF2_prefactor_over_the_top_at_300_°C_per_s": "8.4e+11", "log10_rate_constant_per_s": {"rev-vdW-DF2": [-0.8, 1.5, 3.0], "r²SCAN+rVV10": [-0.1, 2.0, 3.5], "optB88-vdW": [-1.7, 0.7, 2.4], "RPBE": [-6.2, -3.0, -0.8], "range": [6.1, 5.0, 4.3], "range_without_RPBE": [1.6, 1.3, 1.1]}}, "from_the_gas": {"about": "Of an ideal gas that is trapped at every collision, and then either leaves or takes this step, on 15 sites a nm².", "collisions_per_site_and_s_at_10_Pa": [6800.0, 6200.0, 5700.0], "log10_chance_per_collision": {"rev-vdW-DF2": [0.0, -0.1, -0.6], "r²SCAN+rVV10": [0.0, 0.0, -0.3], "optB88-vdW": [0.0, 0.0, -0.1], "RPBE": [-18.5, -16.5, -15.0], "range": [18.5, 16.5, 14.9], "range_without_RPBE": [0.0, 0.1, 0.5]}}}, "in_rev-vdW-DF2": {"apart": {"HiPr-amd*": "C to 1 Al; N to 2 Al; N to 1 Al", "iPr-amd*": "N to 1 Al (×2)", "H*": "H to 1 Al"}, "along_the_path": {"before": {"eV_against_the_top_on_the_structures_mesh": -1.02, "parting_N17–H18_Å": 1.03, "bonded": "C to 1 Al; N to 2 Al; N to 1 Al"}, "top": {"eV_against_the_top_on_the_structures_mesh": 0.0, "parting_N17–H18_Å": 1.55, "bonded": "C to 1 Al; N to 2 Al; N to 1 Al; H to 2 Al and 1 Cu"}, "after": {"eV_against_the_top_on_the_structures_mesh": -0.63, "parting_N17–H18_Å": 2.66, "bonded": "C to 2 Al; N to 2 Al (×2); H to 2 Al and 1 Cu"}}, "at_the_top": {"bonds_to_the_slab_Å": {"C5–Al(s)": [2.05], "N6–Al(s)": [1.98, 2.15], "N17–Al(s)": [1.97], "H18–Cu(s)": [1.84], "H18–Al(s)": [1.96, 2.02]}, "own_bonds_Å": {"C1–C5": 1.53, "C5–N6": 1.53, "N6–C7": 1.52, "C7–C9": 1.53, "C7–C13": 1.53, "C5–N17": 1.49, "N17–C19": 1.49, "C19–C21": 1.53, "C19–C25": 1.53}, "bader_charge_e": -2.36, "bader_charges_e": {"C1": 0.01, "C5": -0.04, "N6": -1.44, "C7": 0.31, "C9": 0.0, "C13": 0.0, "N17": -1.21, "C19": 0.34, "C21": 0.02, "C25": 0.01}, "work_function_eV": {"clean": 4.06, "with_it": 3.5}, "d_band_centre_of_the_bonded_atoms_when_clean_eV": -3.81, "largest_move_of_a_slab_atom_Å": 0.68, "wavenumbers_cm-1": "1086i 40 64 75 92 105 138 164 176 206 218 222 235 252 257 266 280 329 351 364 393 402 437 479 539 589 705 730 780 824 851 887 895 903 907 918 924 960 983 1024 1061 1066 1089 1106 1109 1121 1149 1162 1280 1293 1301 1326 1339 1345 1352 1358 1365 1415 1418 1422 1426 1431 1436 1441 1444 1445 1448 2904 2912 2914 2922 2925 2949 2960 2968 2979 2982 2988 2991 2995 2999 3006 3017 3026", "structure_Å": "C1 0.00 0.00 2.66; H2 -0.76 -0.77 2.47; H3 -0.49 0.98 2.56; H4 0.31 -0.10 3.72; C5 1.15 -0.12 1.66; N6 1.81 -1.50 1.68; C7 2.12 -2.06 3.05; H8 2.14 -1.21 3.75; C9 3.49 -2.73 3.13; H10 3.68 -3.08 4.15; H11 4.30 -2.04 2.85; H12 3.54 -3.61 2.47; C13 1.04 -3.03 3.54; H14 1.05 -3.96 2.93; H15 1.22 -3.32 4.58; H16 0.03 -2.60 3.47; N17 2.12 1.00 1.81; H18 3.21 0.61 0.78; C19 2.59 1.39 3.17; H20 2.28 0.61 3.88; C21 4.12 1.47 3.23; H22 4.58 0.51 2.94; H23 4.45 1.73 4.24; H24 4.50 2.24 2.54; C25 1.96 2.71 3.63; H26 2.28 3.54 2.98; H27 2.26 2.95 4.66; H28 0.86 2.66 3.59; Al(s) 0.23 0.02 -0.16; Al(s) 3.19 -1.28 0.27; Al(s) 0.81 -2.86 0.35; Al(s) 2.17 2.28 0.31; Cu(s) 4.07 0.81 -0.83"}}, "notes": ["Whatever has over nine atoms other than H is in a wider cell than the rest. Each energy is taken against its own cell's clean slab.", "No barrier was sought between the gas and its adsorbed state."], "run_times": ["a search for a fragment's poses with the learned potential PET-MAD (138 atoms): 1,601 s on 16 vCPUs (Intel Xeon).", "a search for a step's saddles with the learned potential PET-MAD (138 atoms): 1,972 s on 16 vCPUs (Intel Xeon).", "rev-vdW-DF2 search for a saddle and its ends in our DFT code, with the learned potential PET-MAD choosing the steps (138 atoms): 3,204 s on 16 vCPUs (Intel Xeon).", "rev-vdW-DF2 relaxation of a slab in our DFT code (110 atoms): 31 s on 16 vCPUs (AMD EPYC).", "rev-vdW-DF2 single point on a slab in our DFT code, with a search for lower electronic states, 3 runs (110 to 138 atoms): 31 to 672 s each on 16 vCPUs (AMD EPYC, Intel Xeon).", "r²SCAN+rVV10 single point on a slab in our DFT code, with a search for lower electronic states, 2 runs (110 to 138 atoms): 165 to 462 s each on 16 vCPUs (AMD EPYC, Intel Xeon).", "optB88-vdW single point on a slab in our DFT code, with a search for lower electronic states, 2 runs (110 to 138 atoms): 66 to 70 s each on 16 vCPUs (AMD EPYC).", "RPBE single point on a slab in our DFT code, with a search for lower electronic states, 2 runs (110 to 138 atoms): 41 to 74 s each on 16 vCPUs (AMD EPYC).", "searches for saddles and their ends with a learned potential, and not DFT (138 atoms): 23 s on one shared H100.", "rev-vdW-DF2 force constants of an adsorbate by finite differences in our DFT code, 5 runs (138 atoms): 631 to 2,714 s each on 16 vCPUs (AMD EPYC, Intel Xeon)."]}